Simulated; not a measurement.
{"formula": "Sr2RhAuAl4", "space_group": "Amm2", "property": "relaxed structure and formation energy", "method": {"name": "r²SCAN", "program": "our DFT code", "known_error": "On alloys and other crystals with few anions or none in our tests, it missed measured formation enthalpies by 0.05 eV per atom and volumes by 1.5% on average. Its competing phases and elements may have used any of our builds. Put on one zero, their energies agreed within 0.13 meV per atom in nine of ten, but about one magnetic run in fifty ended in another state."}, "notes": ["A learned potential took the relaxation's first steps, and DFT finished it. No distortion of lower symmetry was looked for, except any that an order of spins or orbitals brings, so the crystal may be unstable against one.", "The values with spin–orbit coupling rest on a further run, with no atom moved. All the others leave it out. In our tests on six compounds, our DFT code and VASP differed by 0.01 eV per atom on average in the coupling's effect on the formation energy.", "The hull is built from a list of measured and predicted phases of these elements, in the same method. Most of those were relaxed by a learned potential and then loosely by DFT, which in a few left the potential's cell as it was.", "In our tests the cohesive energies of 22 transition metals missed by 0.4 eV per atom on average, and a compound carries its elements' errors in proportion.", "The states at the Fermi level are averaged over about 0.1 eV.", "A label such as Sr1 counts that element's sites, in the structure's order.", "The formation energy is relative to fcc Sr (ferromagnetic in r²SCAN, unlike the real metal; the moments lower that metal by about 8 meV per Sr atom), fcc Rh, fcc Au and fcc Al.", "Our list of phases has no other structure of this formula, so none was compared."], "structure": {"cell": {"a": 7.442, "b": 4.234, "c": 11.505}, "sites": [["Sr", "2a", 0, 0, 0], ["Sr", "2b", 0.5, 0, 0.0946], ["Rh", "2a", 0, 0, 0.2652], ["Au", "2b", 0.5, 0, 0.8206], ["Al", "4c", 0.1801, 0, 0.7269], ["Al", "4c", 0.3015, 0, 0.3654]], "relaxed_in": "r²SCAN", "before_relaxation": {"source": "a calculated one from the Open Quantum Materials Database", "space_group": "Amm2", "cell": {"a": 7.472, "b": 4.249, "c": 11.463}, "sites": [["Sr", "2a", 0, 0, 0], ["Sr", "2b", 0.5, 0, 0.0988], ["Rh", "2a", 0, 0, 0.2662], ["Au", "2b", 0.5, 0, 0.8246], ["Al", "4c", 0.1817, 0, 0.7246], ["Al", "4c", 0.2994, 0, 0.3719]]}}, "values": {"formation_energy_eV_per_atom": -0.641, "energy_above_hull_meV_per_atom": 30, "cohesive_energy_eV_per_atom": 3.99, "band_gap_eV": 0.0, "states_at_fermi_level_per_eV_per_atom": 0.43, "unenhanced_sommerfeld_coefficient_mJ_per_K2_per_mol_of_atoms": 1.02, "density_g_per_cm3": 5.34, "volume_Å3_per_atom": 22.66, "magnetic_order": "none", "formation_energy_with_spin_orbit_eV_per_atom": -0.654, "band_gap_with_spin_orbit_eV": 0.0, "states_at_fermi_level_with_spin_orbit_per_eV_per_atom": 0.44, "dimensions_of_bonding": 3, "is_polar": true, "nearest_neighbours_Å": {"Rh–Al": 2.52, "Au–Al": 2.61, "Sr–Rh": 3.05, "Sr–Au": 3.15}, "neighbours": {"Sr1": "3 Rh (1 at 3.05 and 2 at 3.43 Å), 10 Al (2 at 3.42, 4 at 3.45 and 4 at 3.62 Å) and 2 Sr at 3.88 Å", "Sr2": "3 Au (1 at 3.15 and 2 at 3.35 Å), 10 Al (2 at 3.45, 4 at 3.53 and 4 at 3.69 Å) and 2 Sr at 3.88 Å", "Rh": "6 Al (2 at 2.52 and 4 at 2.54 Å) and 3 Sr (1 at 3.05 and 2 at 3.43 Å)", "Au": "6 Al (2 at 2.61 and 4 at 2.63 Å) and 3 Sr (1 at 3.15 and 2 at 3.35 Å)", "Al1": "2 Rh at 2.54 Å, 1 Au at 2.61 Å, 3 Al (1 at 2.68 and 2 at 2.80 Å) and 5 Sr (1 at 3.42, 2 at 3.53 and 2 at 3.62 Å)", "Al2": "1 Rh at 2.52 Å, 2 Au at 2.63 Å, 3 Al (2 at 2.80 and 1 at 2.95 Å) and 5 Sr (3 at 3.45 and 2 at 3.69 Å)"}, "lowest_mixture_of_other_formulas": [{"formula": "Sr3Rh4Al12", "space_group": "P6_3/mmc", "share_of_atoms": 0.594, "formation_energy_eV_per_atom": -0.692, "structure_is_by_analogy": true}, {"formula": "SrAuAl", "space_group": "P2_13", "share_of_atoms": 0.297, "formation_energy_eV_per_atom": -0.682, "structure_is_from": "Alexandria"}, {"formula": "Sr3Au2", "space_group": "R-3", "share_of_atoms": 0.065, "formation_energy_eV_per_atom": -0.693, "structure_is_from": "the Materials Project"}, {"formula": "Sr7Al10", "space_group": "R-3m", "share_of_atoms": 0.044, "formation_energy_eV_per_atom": -0.29, "structure_is_by_analogy": true}], "energy_above_that_mixture_meV_per_atom": 30}, "notes_on_the_results": {"notes": ["No moments survive from a start with parallel spins."]}, "run_times": {"relaxation_and_ground_state": ["The learned potential PET-MAD, first guess at the structure, which DFT may not use (8 atoms): 13 s on 4 vCPUs (Intel Xeon).", "Our DFT code, r²SCAN single point, 4 runs (8 atoms): from 13 s (162 k-points, light settings) to 28 s (540 k-points) on 4 vCPUs (AMD EPYC), summing to 78 s.", "Our DFT code, r²SCAN relaxation (8 atoms, 240 k-points, 5 steps): 12 s on 16 vCPUs (AMD EPYC).", "Our DFT code, r²SCAN single point with band energies (8 atoms, 240 k-points, bands at 204 k-points): 20 s on 16 vCPUs (Intel Xeon).", "Our DFT code, r²SCAN single point with density of states (8 atoms, 108 k-points, 864-point k-mesh for the density of states): 24 s on 4 vCPUs (AMD EPYC).", "Our DFT code, r²SCAN+SOC single point with density of states (8 atoms, 108 k-points, 864-point k-mesh for the density of states): 26 s on 16 vCPUs (AMD EPYC).", "Together these used 23 vCPU-minutes."]}}